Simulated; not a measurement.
{"series": "CHCHCCO*, on the clean faces of conductors", "what_changes": "the face", "about": "These values are gathered from the members' own records, and the series may have further members that aren't given here. A pair of members is compared in the methods that have both. The methods disagree on it if two put it in opposite orders, each by more than any stated margin, and it's otherwise too close to tell if one is within that margin. Signs are counted likewise. A percentage is null where the mean size is within the margin. Agreement between methods doesn't show that they're right.", "quantities": [{"quantity": "the energy of 4 CH4(g) + H2O(g) → CHCHCCO* + 8 H2(g), in eV", "methods_and_checks": ["Plane-wave PAW DFT. rev-vdW-DF2 made the structures and vibrations, from starts that learned potentials proposed, and r²SCAN+rVV10, optB88-vdW and RPBE are single points on those structures. optB88-vdW is close kin to rev-vdW-DF2, so their agreement shows little, and RPBE has no dispersion, so it binds large fragments too weakly. A star marks what is adsorbed. Each fragment is alone in its cell on a clean face, where a film that grows is crowded and rough. Energies are electronic, with no zero-point energy unless they say so. Against 9 binding energies of H, O and small molecules on Ru, Rh and Ir, derived from measurements, the mean absolute error was 0.33 eV (29% of the mean size) in rev-vdW-DF2, 0.49 (43%) in r²SCAN+rVV10, 0.33 (29%) in optB88-vdW and 0.29 (25%) in RPBE. In rev-vdW-DF2, all of them were too strong. RPBE's error is mostly that of NH₃ and two alkanes, which it binds too weakly or not at all. In rev-vdW-DF2, 7 differences between them of over 0.2 eV (0.61 on average) were 25% off, and 100% had the right sign. So rev-vdW-DF2 missed our pass mark (0.2 eV and 25%, with differences under 50% off and 85% right in sign). Trends between faces are barely tested. No measured case had a halogen, a precursor or a large ligand, or was on Mo or a compound."], "members": [{"member": "Cu(111)", "rev-vdW-DF2": 6.59, "r²SCAN+rVV10": 6.98, "optB88-vdW": 6.51, "RPBE": 7.95}, {"member": "Ir(100)", "rev-vdW-DF2": 3.73, "r²SCAN+rVV10": 4.15, "optB88-vdW": 3.8, "RPBE": 5.29}, {"member": "Ir(111)", "rev-vdW-DF2": 4.37, "r²SCAN+rVV10": 4.84, "optB88-vdW": 4.45, "RPBE": 5.93}, {"member": "Rh(100)", "rev-vdW-DF2": 4.13, "r²SCAN+rVV10": 4.57, "optB88-vdW": 4.17, "RPBE": 5.74}, {"member": "Ru(10-15)", "rev-vdW-DF2": 3.67, "r²SCAN+rVV10": 4.08, "optB88-vdW": 3.82, "RPBE": 5.58}], "agreement": {"margin": 0.05, "all methods but RPBE": {"on_each_member's_sign": {"agree": 5, "disagree": 0}, "on_each_pair's_order": {"agree": 9, "disagree": 0, "too_close_to_tell": 1}}, "all methods": {"on_each_member's_sign": {"agree": 5, "disagree": 0}, "on_each_pair's_order": {"agree": 9, "disagree": 1}}, "r²SCAN+rVV10 against rev-vdW-DF2": {"on_each_member's_sign": {"agree": 5, "disagree": 0}, "on_each_pair's_order": {"agree": 10, "disagree": 0}, "mean_difference": 0.426, "mean_absolute_difference_as_percent_of_the_mean_size": 9.5, "mean_absolute_difference_in_changes_between_members_as_percent_of_their_mean_size": 2.9}, "optB88-vdW against rev-vdW-DF2": {"on_each_member's_sign": {"agree": 5, "disagree": 0}, "on_each_pair's_order": {"agree": 9, "disagree": 0, "too_close_to_tell": 1}, "mean_difference": 0.052, "mean_absolute_difference_as_percent_of_the_mean_size": 1.9, "mean_absolute_difference_in_changes_between_members_as_percent_of_their_mean_size": 7.7}, "RPBE against rev-vdW-DF2": {"on_each_member's_sign": {"agree": 5, "disagree": 0}, "on_each_pair's_order": {"agree": 9, "disagree": 1}, "mean_difference": 1.6, "mean_absolute_difference_as_percent_of_the_mean_size": 35.6, "mean_absolute_difference_in_changes_between_members_as_percent_of_their_mean_size": 17.7}}}]}